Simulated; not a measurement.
{"formula": "Sr3Te2S", "space_group": "P-3m1", "property": "surface energy and band edges", "of": {"face": "(1 0 -1 2)", "termination": "Sr3Te2S, with Sr3Te2S at 3.22 Å beneath it as cut"}, "method": {"name": "r²SCAN+rVV10 on a slab, with HSE06 for the band edges that are marked so", "program": "dft", "known_error": "In our tests on ten faces, ionisation energies were on average 0.4 eV off in HSE06 and 0.8 in r²SCAN, and up to 1.1 and 1.7 too low (MgO), and seven faces' affinities 0.3 and 0.4 eV off on average, and up to 0.9 and 1.2; the surface energy is untested."}, "notes": ["The cut breaks 6.4 Sr–Te (3.29 Å) and 3.2 Sr–S (3.10 Å) bonds per nm², for the two new faces together.", "The slab is bare and stoichiometric. A learned potential (PET-OMat) chose its cut and starting positions, from which r²SCAN+rVV10 relaxed it, with its middle held. A reconstruction may have been missed.", "The remaining notes are on the crystal's structure and ground state.", "The gap in r²SCAN+rVV10 is typically 20 to 30% too narrow, by our tests.", "With spin–orbit coupling a gap in r²SCAN+rVV10 is usually too narrow, so it needn't be nearer the real one than the gap without."], "structure": {"cell": {"a": 4.55, "c": 11.216}, "sites": [["Sr", "1a", 0, 0, 0], ["Sr", "2d", "1/3", "2/3", 0.3537], ["Te", "2d", "1/3", "2/3", 0.8233], ["S", "1b", 0, 0, 0.5]], "relaxed_in": "r²SCAN+rVV10", "starting_structure": "a calculated one from the Open Quantum Materials Database", "slab": {"atoms": 42, "thickness_A": 22.6, "surface_cell": {"a": 4.55, "b": 13.71, "gamma": 90.0}}}, "values": {"surface_energy_J_per_m2": 0.45, "ionisation_energy_eV": 4.5, "electron_affinity_eV": 2.51, "ionisation_energy_hse06_eV": 4.71, "electron_affinity_hse06_eV": 2.31, "gap_at_face_eV": 2.0, "tensile_surface_stress_averaged_over_directions_N_per_m": 0.7, "outer_atoms_move_out_from_slab_middle_A": {"Sr": {"least": -0.16, "greatest": 0.01}, "Te": 0.15, "S": -0.18}}, "ground_state": {"method": "r²SCAN+rVV10", "program": "dft", "energy_above_hull_meV_per_atom": 37, "magnetic_order": "none"}, "notes_on_the_results": {"notes": ["The values leave out spin–orbit coupling, which takes the crystal's gap from 2.00 to 1.74 eV, and can move both band edges."]}, "run_times": {"this_property": ["The learned potential PET-OMat, first guess at the structure, which DFT may not use (6 atoms): 7 s on 4 vCPUs (Intel Xeon).", "The learned potential PET-OMat, screening and relaxations of candidate slabs, 3 runs (at most 128 atoms): from 31 s (1 face) to 2.0 min (14 faces) on 16 vCPUs, summing to 3.4 min.", "r²SCAN+rVV10 relaxation in a fixed cell, 8 runs (cell with vacuum): from 15 s (30 atoms, 8 k-points, 4 steps) to 1.8 min (72 atoms, 4 k-points, 5 steps) on 16 vCPUs, summing to 6.1 min.", "r²SCAN+rVV10 single point, 10 runs (cell with vacuum): from 9 s (48 atoms, 2 k-points) to 89 s (72 atoms, 6 k-points) on 16 vCPUs, summing to 4.9 min.", "r²SCAN+rVV10 single point, 5 runs: from 10 s (6 atoms, 80 k-points) to 33 s (24 atoms, 6 k-points, cell with vacuum) on 4 vCPUs (Intel Xeon), summing to 96 s.", "r²SCAN+rVV10 single point with band energies, 4 runs (cell with vacuum): from 35 s (36 atoms, 10 k-points, bands at 18 k-points) to 2.1 min (72 atoms, 6 k-points, bands at 14 k-points) on 16 vCPUs, summing to 4.7 min.", "r²SCAN+rVV10 single point with band energies (6 atoms, 50 k-points, bands at 1 k-point): 5 s on 4 vCPUs (Intel Xeon).", "HSE06 single point with band energies (6 atoms, 50 k-points, bands at 1 k-point): 15 s on 16 vCPUs (AMD EPYC).", "HSE06 single point, 4 runs (cell with vacuum): from 21 s (30 atoms, 3 k-points) to 82 s (48 atoms, 2 k-points) on 16 vCPUs, summing to 3.0 min.", "Together these used 6.1 vCPU-hours.", "These runs were for 4 cuts of its faces together."]}}